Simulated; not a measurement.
{"formula": "Ir2CrGe", "space_group": "I4/mmm", "property": "magnetocrystalline anisotropy and orbital moments", "method": {"name": "r²SCAN with spin–orbit coupling, in the projected form, by second variation, summed by tetrahedra", "program": "dft", "known_error": "On 20 ferromagnetic metals in our tests, given their measured structures and orders, it had the measured easy direction for 16 and the anisotropy constant within a factor of two for 10, but another order can reverse its sign. r²SCAN has no unique form for spins that can tilt. On 60 random magnets with small cells, in the DFT code but with smearing, older PAW data and coarser k-meshes, the spin–orbit part in its multicollinear form, which we trust less, differed from the projected form's by a median of 21%, and had the other sign for 6. In the projected form, second variation came within 10% of self-consistent runs for 56 of the 58 of those that had both."}, "notes": ["With so heavy an element, second variation can be a third off a self-consistent result.", "The anisotropy is for 0 K, and includes the dipolar energy. We haven't tested the orbital moments against measurements.", "The remaining notes are on the crystal's structure and ground state.", "r²SCAN puts the magnetic metals Cr, Fe and Co too low in energy beside many of their compounds, so one that has been made can seem unstable, most of all where that element is among its competing phases.", "r²SCAN can give a metal moments that are too large, or that the real one lacks, and can choose the wrong order."], "structure": {"cell": {"a": 3.943, "c": 7.12}, "sites": [["Ir", "4d", 0, 0.5, 0.25], ["Cr", "2a", 0, 0, 0], ["Ge", "2b", 0, 0, 0.5]], "relaxed_in": "r²SCAN", "starting_structure": "a calculated one from the Alexandria database"}, "values": {"anisotropy_constant_MJ_per_m3": -16.4, "anisotropy_energy_meV_per_magnetic_atom": -5.7, "easy_plane_at_right_angles_to": "c", "direction_is_clear_of_the_k_point_error": true, "orbital_moments_μB": {"spins along c": {"Cr": 0.046, "Ge": 0.001}, "spins along a": {"Cr": 0.084, "Ge": 0.002}}}, "ground_state": {"method": "r²SCAN", "program": "dft", "energy_above_hull_meV_per_atom": 12, "magnetic_order": "antiferromagnetic"}, "notes_on_the_results": {"notes": ["In the calculated order, spins are parallel out to 3.94 Å, and opposed in all of the Cr–Cr pairs at 4.52 Å and in none at 5.58 Å. The real crystal's pattern can be another.", "Spin–orbit coupling is added to the collinear state by second variation. In r²SCAN the spin moments within atomic spheres are Cr ±2.66, Ge ±0.06 μB.", "The spins lie in the plane at right angles to c. Along c they cost 5.67 meV per magnetic atom more, so K = −16.40 MJ/m³, to within about 0.27 from the k-points and how they are summed.", "In meV per magnetic atom, the energy along a less that along c is made of −5.49 from spin–orbit coupling in second variation with smearing, −0.14 from removing the smearing and −0.04 from the dipolar fields between the atoms (without a sample's shape). Half the change in each element's spin–orbit energy is Ir −5.64, Cr +0.15, Ge +0.05. That splits what two elements cause together equally between them, and would add up to the first part if second order were exact.", "Orbital moments are means over a site's atoms, projected on orthogonalised (Löwdin) atomic orbitals, in second variation, and positive where parallel to the atom's spin.", "The dipolar part is summed over the spin density of the run without spin–orbit coupling. It leaves out each atom's field on itself, taking an atom to be all the points that lie nearest to it.", "In its projected form, r²SCAN sees the spin density only along the direction that is being tested, so a tilt of the spins away from that direction has no exchange field.", "The finest k-mesh has 3,456 points. The directions' energies are summed on it by tetrahedra, which have no smearing but converge more slowly with the k-mesh. The density, the spin and orbital moments and the elements' shares have a Gaussian smearing of 0.1 eV. The PAW data and the cutoff, of 627 eV, are the defaults of the DFT code."]}, "run_times": {"this_property": ["r²SCAN single point (8 atoms, 432 k-points, spin-polarised): 22 s on 4 vCPUs (Intel Xeon).", "NumPy and SciPy, dipolar sum over the spin density: 4 s on 4 vCPUs (Intel Xeon).", "r²SCAN single point with force-theorem magnetic anisotropy, continued from the converged state (8 atoms, 432 k-points, 3,456-point k-mesh for the non-self-consistent bands, spin-polarised): 2.9 min on 4 vCPUs (Intel Xeon).", "Together these used 13 vCPU-minutes."]}}